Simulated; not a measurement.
{"formula": "CaCuScTe3", "space_group": "Cmcm", "property": "relaxed structure and formation energy", "method": {"name": "r²SCAN+rVV10", "program": "dft"}, "notes": ["A learned potential took the relaxation's first steps, and DFT finished it. No distortion of lower symmetry was looked for, except any that an order of spins or orbitals brings, so the crystal may be unstable against one.", "The values with spin–orbit coupling rest on a further run, with no atom moved. All the others leave it out.", "The hull is built from a list of measured and predicted phases of these elements, in the same method. Most of those were relaxed by a learned potential and then loosely by DFT, which in a few left the potential's cell as it was.", "In our tests the cohesive energies of 22 transition metals missed by 0.4 eV per atom on average, and a compound carries its elements' errors in proportion.", "A label such as Te1 counts that element's sites, in the structure's order.", "The formation energy is relative to fcc Ca, fcc Cu, hcp Sc (ferromagnetic in r²SCAN+rVV10, unlike the real metal; the moments lower that metal by about 40 meV per Sc atom) and trigonal Te.", "Our list of phases has no other structure of this formula, so none was compared.", "r²SCAN+rVV10 puts Cu's and Ag's filled d levels too high, so such a compound's gap is typically 0.6 to 1.1 eV too narrow, and can close.", "With spin–orbit coupling a gap in r²SCAN+rVV10 is usually too narrow, so it needn't be nearer the real one than the gap without."], "caution": "Some of these results are doubtful; see the notes after them.", "structure": {"cell": {"a": 4.148, "b": 13.95, "c": 10.87}, "sites": [["Ca", "4c", 0, 0.2383, 0.25], ["Cu", "4c", 0, 0.5279, 0.25], ["Sc", "4a", 0, 0, 0], ["Te", "4c", 0, 0.9146, 0.25], ["Te", "8f", 0, 0.3597, 0.5607]], "relaxed_in": "r²SCAN+rVV10", "before_relaxation": {"source": "a calculated one from the Open Quantum Materials Database", "space_group": "Cmcm", "cell": {"a": 4.155, "b": 14.092, "c": 10.886}, "sites": [["Ca", "4c", 0, 0.2384, 0.25], ["Cu", "4c", 0, 0.5306, 0.25], ["Sc", "4a", 0, 0, 0], ["Te", "4c", 0, 0.9151, 0.25], ["Te", "8f", 0, 0.3582, 0.5582]]}}, "values": {"formation_energy_eV_per_atom": -1.238, "energy_above_hull_meV_per_atom": 21, "cohesive_energy_eV_per_atom": 4.25, "band_gap_eV": 0.45, "gap_is_direct": false, "least_direct_gap_eV": 0.67, "density_g_per_cm3": 5.61, "volume_Å3_per_atom": 26.21, "magnetic_order": "none", "formation_energy_with_spin_orbit_eV_per_atom": -1.229, "band_gap_with_spin_orbit_eV": 0.22, "least_direct_gap_with_spin_orbit_eV": 0.44, "dimensions_of_bonding": 3, "is_polar": false, "nearest_neighbours_Å": {"Cu–Te": 2.59, "Sc–Te": 2.93, "Ca–Te": 3.22}, "neighbours": {"Ca": "8 Te (2 at 3.22, 4 at 3.23 and 2 at 3.78 Å) and 2 Cu at 3.59 Å [1 more Te at 4.52 Å]", "Cu": "4 Te (2 at 2.59 and 2 at 2.61 Å) and 4 Sc at 3.44 Å [CuTe₄ tetrahedron, angles 105 to 112°]", "Sc": "6 Te (4 at 2.93 and 2 at 2.97 Å) and 4 Cu at 3.44 Å [ScTe₆ octahedron, angles 86 to 94°]", "Te1": "2 Cu at 2.61 Å (105° apart), 2 Sc at 2.97 Å and 2 Ca at 3.22 Å", "Te2": "1 Cu at 2.59 Å, 2 Sc at 2.93 Å and 3 Ca (2 at 3.23 and 1 at 3.78 Å)"}, "lowest_mixture_of_other_formulas": [{"formula": "Sc2Te3", "space_group": "Fddd", "share_of_atoms": 0.417, "formation_energy_eV_per_atom": -1.442, "structure_is_from": "the Materials Project"}, {"formula": "CaTe", "space_group": "Fm-3m", "share_of_atoms": 0.333, "formation_energy_eV_per_atom": -1.927, "structure_is_from": "the Materials Project"}, {"formula": "Cu7Te4", "space_group": "P-3m1", "share_of_atoms": 0.229, "formation_energy_eV_per_atom": -0.071, "structure_is_from": "OQMD"}, {"formula": "Cu", "share_of_atoms": 0.021}], "energy_above_that_mixture_meV_per_atom": 21}, "notes_on_the_results": {"notes": ["With a gap as narrow as this crystal's, r²SCAN+rVV10 can put the wrong valley lowest, as it does in Ge.", "Through its 8 Te, Ca shares faces with 2 Ca, edges with 4 Ca, 3 Cu and 6 Sc, and corners with 4 Cu and 4 Sc. Through its 4 Te, Cu shares edges with 3 Ca and 4 Sc, and corners with 4 Ca and 2 Cu (Cu–Te–Cu 105°). Through its 6 Te, Sc shares edges with 6 Ca, 4 Cu and 2 Sc, and corners with 4 Ca and 2 Sc (Sc–Te–Sc 133°).", "No moments survive from a start with parallel spins.", "The band gap is indirect, from Γ to the zone-boundary point k = (0, 1, 0). The least direct gap lies at Γ. Here k is in the reciprocal axes of the conventional cell."], "on_the_method": {"known_error": "On compounds with a large volume per atom in our tests, it missed measured formation enthalpies by 0.06 eV per atom and volumes by 1.7% on average. Its competing phases and elements may have used any of our builds. Put on one zero, their energies agreed within 0.13 meV per atom in nine of ten, but about one magnetic run in fifty ended in another state."}}, "run_times": {"relaxation_and_ground_state": ["The learned potential PET-MAD, first guess at the structure, which DFT may not use (12 atoms): 12 s on 4 vCPUs (AMD EPYC).", "r²SCAN+rVV10 single point, 3 runs (12 atoms): from 13 s (48 k-points) to 23 s (48 k-points, spin-polarised) on 4 vCPUs (AMD EPYC), summing to 57 s.", "r²SCAN+rVV10 single point (12 atoms, 192 k-points): 10 s on 16 vCPUs (AMD EPYC).", "r²SCAN+rVV10 relaxation (12 atoms, 81 k-points, 5 steps): 13 s on 16 vCPUs (AMD EPYC).", "r²SCAN+rVV10 single point with band energies (12 atoms, 80 k-points, bands at 99 k-points): 16 s on 16 vCPUs (AMD EPYC).", "r²SCAN+rVV10 single point with band energies (12 atoms, 80 k-points, bands at 8 k-points): 17 s on 4 vCPUs (AMD EPYC).", "r²SCAN+rVV10+SOC single point with band energies, 2 runs (12 atoms, 48 k-points): 16 s (with a search for the band edges over many further k-points) and 20 s (bands at 11 k-points) on 16 vCPUs (AMD EPYC).", "Together these used 26 vCPU-minutes."]}}